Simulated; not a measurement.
{"material": "amorphous SiO₂/largely crystalline HfO₂ with an oxide layer of 50% Nb and 50% Sn", "family": "dipole layers between amorphous silica and largely crystalline hafnia", "design": {"dopant": "Sn", "codopant": "Nb", "share": 50}, "added_cations_1e14_per_cm2": {"Nb": 3.63, "Sn": 3.63}, "method": "Learned potentials made this structure. NEP89 quenched the two films, and PET-MAD relaxed them, and then, with every mass set to 25 u, melted the middle of the stack at 5000 K, held it at 3200 K for 4.5 ps, cooled it to 1400 K in 9 ps and then to 100 K, and relaxed it. r²SCAN at 500 eV (PAW, Γ point, dipole correction) then relaxed it for up to 12 steps, towards 0.12 eV/Å. Atoms tagged 0 stayed where the potentials put them, and those tagged 2 moved as one body. The undoped stacks' and crystalline oxides' values were calculated beforehand in the DFT code, with the same PAW files. A threshold shift is the vacuum step of a blank, which is the same stack with a layer of HfO₂, less this stack's.", "check_against_measurements": "This method missed its check: for six elements, differences between mean shifts were 0.32 V off, where 0.25 was allowed and predicting no change gives 0.44. That supports a large change's direction, and not its size. The other quantities are unchecked. No measured shift was compared for Nb. No measured shift was compared for Sn.", "limits": "There is no silicon channel, gate metal or fixed charge, and the layer was put at the interface by hand. The potentials have no explicit long-range electrostatics. PET-MAD's energies favour large dipoles more than r²SCAN's do, so it probably exaggerates differences between layers. The slab's free faces can set its gap. The melt's height is fixed by an assumed volume for each oxide, which the added thickness mostly repeats.", "note": "This is one small glass. Its step scatters from glass to glass by 0.6 to 1.2 V, depending on the layer, so only the mean of many is a prediction. A state's shares are as the DFT code divides it among the atoms, and another division would give other shares.", "zero_of_the_shifts": "The blank only adds HfO₂ to HfO₂, which should shift nothing, yet its vacuum step lies 0.26 ± 0.05 V from that of the stack with no layer, for an unknown cause. So the zero of these shifts is unsure by about that much, and those from the blank were mostly more negative than the measured ones. This layer's mean shift is negative from the blank and positive from the stack with no layer, so the calculation doesn't show which way it moves a threshold.", "threshold_shift_of_all_cells_V": {"mean": -0.095, "standard_error": 0.073, "cells": 119, "mean_from_the_stack_with_no_layer": 0.182}, "r2SCAN": {"vacuum_step_hafnia_less_silica_eV": -1.439, "slab_gap_eV": 3.131, "highest_filled_state_shares": {"O": 0.95, "Si": 0.0, "Hf": 0.05, "Nb": 0.0, "Sn": 0.0}, "lowest_empty_state_shares": {"O": 0.32, "Si": 0.0, "Hf": 0.03, "Nb": 0.6, "Sn": 0.05}, "threshold_shift_V": 0.432, "largest_force_left_eV_per_angstrom": 0.106, "dopants": {"Nb": {"effective_coordination_number": 4.91, "oxygen_bond_angstrom": 1.951, "share_of_its_oxygens_on_Si": 0.0, "share_of_its_oxygens_on_Hf": 0.67}, "Sn": {"effective_coordination_number": 4.62, "oxygen_bond_angstrom": 2.007, "share_of_its_oxygens_on_Si": 0.25, "share_of_its_oxygens_on_Hf": 0.31}}, "Si_O_Si_bridges": 46, "oxygens_on_one_Si": 4, "O_O_bonds": 0}, "structure_from_the_learned_potentials": {"cell_angstrom": [10.5, 10.5, 30.0], "elements": "O Si O Si O O O O O O Si O Si O O O O Si O Si O O O Si O O Si O O O O Si Si Si O O Si O Si O O O O O O O Si Si Si O Si O Si Si O Si O O O O Si O Si Si O O O O O O Si O O Hf O O Hf Hf Hf Hf O Hf O O Hf O Hf Hf Hf Hf O Hf O O O Hf O O Hf Hf O O O O O O O O O O O Hf Hf O O O O O Hf O Hf Hf O Hf Hf O O O Hf O O O O O O O Hf O O O O O O O Nb O O Sn O O Sn O Nb O O Nb Sn O O O Nb O O O O O O O O Sn", "tags": "01110011101001001010010001100110000011100011000111010000011110111111101121121222211212222111122112211222212212121121222121121112222112111112121111111111111111111111111111", "positions_angstrom": [[3.092, 1.121, 7.801], [0.255, 8.674, 11.552], [5.339, 5.929, 10.037], [5.676, 9.079, 10.898], [2.183, 6.984, 6.009], [3.866, 6.94, 8.05], [1.802, 2.171, 9.862], [10.112, 8.242, 10.112], [5.807, 0.024, 11.587], [9.058, 6.115, 8.719], [2.734, 9.732, 10.869], [5.565, 9.463, 7.642], [1.804, 0.98, 8.766], [0.183, 5.808, 10.709], [3.583, 2.873, 5.987], [0.832, 9.074, 6.648], [9.212, 1.301, 10.215], [8.568, 6.41, 7.208], [1.911, 10.068, 9.522], [7.041, 9.083, 8.204], [3.903, 4.361, 8.284], [10.243, 7.578, 12.639], [1.005, 6.893, 8.321], [4.42, 4.039, 6.769], [9.868, 6.897, 6.319], [5.831, 7.798, 11.867], [5.691, 1.628, 11.358], [9.535, 0.22, 5.64], [8.294, 2.97, 8.269], [2.741, 0.617, 11.773], [4.138, 9.102, 10.386], [8.001, 0.454, 6.173], [0.483, 0.132, 6.375], [3.167, 1.306, 6.196], [6.786, 10.088, 5.435], [8.024, 4.979, 6.586], [2.86, 5.095, 11.849], [6.765, 5.401, 12.402], [9.208, 3.634, 12.382], [7.524, 7.674, 7.45], [7.779, 2.079, 5.994], [0.487, 0.898, 7.821], [6.859, 8.943, 9.787], [8.19, 0.616, 12.617], [7.997, 10.326, 7.702], [5.934, 3.531, 6.976], [3.774, 6.914, 6.406], [8.256, 2.572, 9.837], [2.83, 2.137, 11.128], [1.883, 8.568, 11.594], [7.532, 3.424, 6.918], [4.256, 5.654, 12.404], [3.947, 5.738, 9.157], [5.308, 9.598, 6.045], [4.627, 8.132, 5.694], [0.841, 7.464, 6.797], [4.285, 0.281, 5.628], [8.706, 3.779, 10.844], [6.776, 2.15, 10.29], [10.459, 10.194, 11.907], [9.51, 0.964, 11.783], [4.343, 5.45, 5.942], [10.346, 6.758, 9.46], [5.589, 6.195, 11.649], [10.181, 2.32, 12.425], [4.806, 4.612, 14.939], [8.046, 3.325, 13.483], [2.794, 5.564, 10.279], [5.729, 2.177, 12.894], [1.712, 0.873, 5.563], [0.24, 6.073, 12.312], [4.36, 2.165, 10.621], [3.693, 3.119, 22.559], [6.218, 8.401, 19.386], [10.029, 6.254, 17.986], [8.893, 8.366, 24.513], [0.347, 8.169, 18.052], [10.19, 3.115, 24.141], [2.279, 8.367, 23.04], [4.942, 3.115, 24.143], [6.414, 10.115, 22.751], [6.249, 1.333, 19.498], [2.26, 4.841, 16.851], [8.942, 6.614, 22.555], [9.158, 10.083, 20.416], [8.893, 1.368, 24.513], [10.19, 6.614, 24.141], [10.191, 10.114, 24.142], [7.527, 1.365, 23.038], [1.076, 4.815, 18.499], [5.422, 3.125, 20.269], [3.395, 3.099, 20.303], [8.747, 4.467, 16.415], [8.942, 10.114, 22.556], [3.644, 8.368, 24.516], [6.104, 4.86, 19.382], [9.934, 10.078, 18.269], [3.644, 4.872, 24.517], [2.278, 4.868, 23.042], [3.339, 6.653, 20.264], [7.636, 10.075, 19.14], [0.834, 4.865, 24.563], [3.644, 1.368, 24.516], [8.894, 4.867, 24.514], [1.165, 6.617, 22.752], [7.56, 6.58, 18.796], [8.944, 3.115, 22.555], [6.087, 8.364, 24.561], [10.18, 1.36, 20.211], [6.415, 3.115, 22.752], [9.996, 3.301, 18.404], [4.941, 10.114, 24.142], [0.406, 1.428, 18.183], [5.388, 6.659, 20.172], [6.086, 1.365, 24.564], [5.406, 10.075, 20.281], [1.165, 3.115, 22.754], [1.165, 10.117, 22.753], [7.528, 4.865, 23.038], [7.74, 1.389, 20.947], [2.277, 1.366, 23.042], [9.012, 6.543, 20.402], [10.137, 8.258, 20.089], [7.527, 8.366, 23.038], [3.354, 10.152, 20.263], [2.501, 4.867, 20.908], [4.083, 8.439, 18.899], [3.693, 10.116, 22.558], [4.941, 6.614, 24.141], [6.414, 6.615, 22.751], [3.694, 6.618, 22.557], [7.698, 4.891, 20.89], [4.084, 2.753, 16.724], [0.836, 8.366, 24.565], [6.842, 2.844, 15.497], [2.571, 1.371, 21.004], [9.132, 3.173, 20.401], [1.566, 1.482, 16.538], [6.496, 8.819, 17.388], [0.836, 1.364, 24.565], [1.797, 6.724, 18.927], [6.086, 4.864, 24.563], [1.667, 8.371, 16.639], [4.193, 1.347, 19.016], [7.985, 2.94, 17.098], [4.401, 6.697, 16.603], [4.039, 4.862, 18.918], [8.256, 6.396, 16.851], [9.043, 8.304, 16.818], [2.069, 0.022, 18.647], [7.181, 1.47, 14.051], [1.93, 2.924, 18.865], [4.162, 4.782, 16.678], [6.164, 4.576, 17.415], [10.25, 4.925, 20.364], [7.938, 10.019, 17.06], [3.576, 8.39, 16.967], [2.541, 8.409, 20.952], [7.69, 8.27, 20.915], [7.485, 10.437, 15.302], [3.261, 1.208, 17.234], [6.719, 1.221, 17.566], [9.141, 1.463, 16.83], [9.817, 4.975, 13.013], [7.581, 3.145, 19.026], [2.606, 3.482, 11.996], [4.025, 10.222, 16.361], [7.265, 6.365, 15.173], [1.753, 5.819, 12.763], [6.68, 4.7, 14.271]]}, "structure_after_r2SCAN": {"cell_angstrom": [10.5, 10.5, 30.0], "elements": "O Si O Si O O O O O O Si O Si O O O O Si O Si O O O Si O O Si O O O O Si Si Si O O Si O Si O O O O O O O Si Si Si O Si O Si Si O Si O O O O Si O Si Si O O O O O O Si O O Hf O O Hf Hf Hf Hf O Hf O O Hf O Hf Hf Hf Hf O Hf O O O Hf O O Hf Hf O O O O O O O O O O O Hf Hf O O O O O Hf O Hf Hf O Hf Hf O O O Hf O O O O O O O Hf O O O O O O O Nb O O Sn O O Sn O Nb O O Nb Sn O O O Nb O O O O O O O O Sn", "tags": "01110011101001001010010001100110000011100011000111010000011110111111101121121222211212222111122112211222212212121121222121121112222112111112121111111111111111111111111111", "positions_angstrom": [[3.092, 1.121, 7.801], [0.272, 8.663, 11.559], [5.336, 5.927, 10.032], [5.697, 9.049, 10.904], [2.183, 6.984, 6.009], [3.866, 6.94, 8.05], [1.786, 2.157, 9.876], [10.119, 8.234, 10.124], [5.826, -0.005, 11.592], [9.058, 6.115, 8.719], [2.753, 9.71, 10.858], [5.565, 9.463, 7.642], [1.804, 0.98, 8.766], [0.178, 5.796, 10.704], [3.583, 2.873, 5.987], [0.832, 9.074, 6.648], [9.237, 1.288, 10.228], [8.568, 6.41, 7.208], [1.939, 10.062, 9.513], [7.041, 9.083, 8.204], [3.903, 4.361, 8.284], [10.271, 7.565, 12.649], [1.005, 6.893, 8.321], [4.42, 4.039, 6.769], [9.868, 6.897, 6.319], [5.87, 7.77, 11.871], [5.685, 1.587, 11.286], [9.535, 0.22, 5.64], [8.294, 2.97, 8.269], [2.767, 0.593, 11.768], [4.158, 9.064, 10.399], [8.001, 0.454, 6.173], [0.483, 0.132, 6.375], [3.167, 1.306, 6.196], [6.786, 10.088, 5.435], [8.024, 4.979, 6.586], [2.861, 5.076, 11.842], [6.71, 5.309, 12.387], [9.166, 3.617, 12.404], [7.524, 7.674, 7.45], [7.779, 2.079, 5.994], [0.487, 0.898, 7.821], [6.868, 8.924, 9.784], [8.223, 0.583, 12.652], [7.997, 10.326, 7.702], [5.934, 3.531, 6.976], [3.774, 6.914, 6.406], [8.268, 2.541, 9.828], [2.852, 2.106, 11.109], [1.898, 8.548, 11.584], [7.532, 3.424, 6.918], [4.232, 5.693, 12.398], [3.947, 5.738, 9.157], [5.308, 9.598, 6.045], [4.627, 8.132, 5.694], [0.841, 7.464, 6.797], [4.285, 0.281, 5.628], [8.662, 3.744, 10.863], [6.785, 2.072, 10.228], [10.484, 10.185, 11.916], [9.531, 0.955, 11.8], [4.343, 5.45, 5.942], [10.346, 6.755, 9.458], [5.583, 6.179, 11.641], [10.171, 2.325, 12.441], [4.593, 4.6, 14.888], [8.018, 3.294, 13.519], [2.791, 5.554, 10.276], [5.699, 2.182, 12.806], [1.712, 0.873, 5.563], [0.223, 6.047, 12.31], [4.357, 2.092, 10.526], [3.347, 3.118, 22.511], [5.895, 8.405, 19.334], [9.736, 6.205, 17.871], [8.548, 8.364, 24.465], [0.026, 8.123, 17.999], [9.845, 3.113, 24.094], [1.933, 8.366, 22.993], [4.597, 3.114, 24.095], [6.068, 10.114, 22.703], [5.933, 1.337, 19.429], [1.974, 4.847, 16.797], [8.597, 6.612, 22.508], [8.826, 10.051, 20.368], [8.548, 1.366, 24.465], [9.844, 6.613, 24.093], [9.846, 10.112, 24.094], [7.182, 1.363, 22.99], [0.783, 4.803, 18.408], [5.1, 3.136, 20.205], [3.076, 3.094, 20.255], [8.443, 4.439, 16.36], [8.597, 10.112, 22.508], [3.299, 8.366, 24.469], [5.778, 4.879, 19.328], [9.623, 10.039, 18.223], [3.298, 4.87, 24.469], [1.932, 4.866, 22.994], [3.012, 6.648, 20.214], [7.318, 10.072, 19.083], [0.489, 4.864, 24.516], [3.298, 1.367, 24.468], [8.548, 4.865, 24.466], [0.82, 6.615, 22.704], [7.256, 6.587, 18.754], [8.598, 3.114, 22.507], [5.741, 8.363, 24.513], [9.837, 1.338, 20.161], [6.07, 3.113, 22.705], [9.673, 3.257, 18.338], [4.596, 10.113, 24.094], [0.112, 1.382, 18.139], [5.064, 6.674, 20.132], [5.74, 1.363, 24.516], [5.087, 10.074, 20.222], [0.819, 3.114, 22.706], [0.819, 10.116, 22.705], [7.183, 4.863, 22.99], [7.399, 1.395, 20.892], [1.932, 1.365, 22.994], [8.681, 6.522, 20.385], [9.8, 8.222, 20.035], [7.182, 8.364, 22.99], [3.035, 10.152, 20.214], [2.171, 4.859, 20.844], [3.757, 8.436, 18.831], [3.347, 10.115, 22.51], [4.596, 6.613, 24.094], [6.068, 6.613, 22.703], [3.348, 6.616, 22.509], [7.35, 4.89, 20.846], [3.798, 2.797, 16.698], [0.49, 8.364, 24.517], [6.614, 2.792, 15.438], [2.251, 1.37, 20.956], [8.803, 3.154, 20.349], [1.266, 1.499, 16.493], [6.176, 8.819, 17.332], [0.49, 1.363, 24.518], [1.457, 6.704, 18.89], [5.74, 4.862, 24.516], [1.352, 8.382, 16.609], [3.886, 1.347, 18.97], [7.759, 2.887, 17.068], [4.064, 6.743, 16.487], [3.725, 4.892, 18.852], [7.933, 6.354, 16.812], [8.722, 8.26, 16.789], [1.758, 0.044, 18.609], [7.113, 1.457, 13.988], [1.628, 2.912, 18.804], [3.893, 4.827, 16.601], [5.858, 4.675, 17.353], [9.895, 4.906, 20.307], [7.648, 9.978, 17.006], [3.263, 8.434, 16.893], [2.218, 8.408, 20.899], [7.359, 8.284, 20.87], [7.238, 10.409, 15.253], [2.963, 1.26, 17.183], [6.45, 1.232, 17.512], [8.883, 1.406, 16.764], [9.763, 4.976, 12.999], [7.263, 3.17, 18.955], [2.687, 3.453, 11.983], [3.731, 10.258, 16.337], [7.038, 6.336, 15.091], [1.727, 5.741, 12.768], [6.502, 4.624, 14.25]]}, "run_times": ["melt and quench of 2 cells with the learned potential PET-MAD, 64 runs (170 atoms): 2,131 to 8,545 s each on 4 vCPUs (AMD EPYC, Intel Xeon).", "r²SCAN relaxation, 128 runs (170 atoms): 104 to 881 s each on 16 vCPUs (AMD EPYC, Intel Xeon).", "HSE06 single point, 3 runs (170 atoms): 659 to 1,040 s each on 16 vCPUs (AMD EPYC, Intel Xeon)."]}